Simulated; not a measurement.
{"formula": "Y2Ni3RhGe4", "space_group": "P-4m2", "property": "magnetic moments under pressure", "method": {"name": "r²SCAN, from cells of slightly less and more volume with the shape and atoms relaxed, at 0 K", "program": "dft", "known_error": "In our tests of r²SCAN on three strongly magnetic metals, the net moment's fall with pressure was within 12% of the measured one in two of them, but three times too small in YFe₂, and in 29 crystals whose d ln m/d ln V was 1 or more, another meta-GGA found no magnetic order in half, and typically differed by a factor of two in the rest."}, "caution": "The crystal's structure or ground state is in some doubt; see the notes after the results.", "structure": {"cell": {"a": 4.056, "c": 9.793}, "sites": [["Y", "2g", 0, 0.5, 0.2561], ["Ni", "1a", 0, 0, 0], ["Ni", "2g", 0, 0.5, 0.6237], ["Rh", "1b", 0.5, 0.5, 0], ["Ge", "1c", 0.5, 0.5, 0.5], ["Ge", "1d", 0, 0, 0.5], ["Ge", "2g", 0, 0.5, 0.8615]], "relaxed_in": "r²SCAN", "starting_structure": "a calculated one from the Alexandria database"}, "values": {"log_moment_slope_with_log_volume": 4.25, "hydrostatic_bulk_modulus_GPa": 137}, "ground_state": {"method": "r²SCAN", "program": "dft", "energy_above_hull_meV_per_atom": 7, "magnetic_order": "antiferromagnetic", "kind_of_order_is_decided_in_this_method": false}, "notes_on_the_results": {"notes": ["With 2% less and more volume (steps of 0.02 in ln V), and the shape and atoms relaxed, in the same magnetic order, the pressure changes by +2.86 and −2.61 GPa, which is a bulk modulus of 137 GPa. Each 1% of volume changes a by 0.37% and c by 0.25%.", "The integral of the spin density's size, which is 0.06 μB per atom, changes by −9.24% when squeezed and by +7.77% when stretched, so d ln m/d ln V is 4.25.", "The remaining notes are on the crystal's structure and ground state.", "The magnetic order is undecided, since the lowest states are too close to rank with confidence. DFT often gives a metal weak moments that the real one lacks, so this one's may not be real."]}, "run_times": {"this_property": ["r²SCAN relaxation in a fixed cell, 5 runs (20 atoms, 294 k-points, spin-polarised): from 57 s (2 steps) to 1.8 min (4 steps) on 16 vCPUs (AMD EPYC), summing to 6.9 min."]}}